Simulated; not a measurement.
{"formula": "NiPtO4", "space_group": "I4_1md", "property": "plasma frequency and Fermi velocity", "method": {"name": "r²SCAN+U (U = 2.4 eV on Ni)", "program": "The DFT code and BoltzTraP2 26.3.1", "known_error": "In our tests on 28 metals, its plasma frequencies missed the measured ones by 13% in the median and were mostly too high, most of all in the magnets Fe and FeSn, at 1.7 and 2.6 times the measured."}, "notes": ["BoltzTraP2 interpolated the bands from 163 irreducible k-points. The sums over the Fermi surface are at 300 K, without spin–orbit coupling. The plasma frequency is Drude's, unscreened. All electrons are taken to have one mean free path λ, which isn't calculated. Correlations that make electrons heavier are left out.", "These figures depend on the U, and this method can leave a real Mott insulator metallic.", "These are the figures of the magnetic order that is given, and can change much with that order.", "The remaining notes are on the crystal's structure and ground state.", "r²SCAN+U can choose the wrong magnetic order, or give one to a crystal that really has none."], "caution": "The crystal's structure or ground state is in some doubt; see the notes after the results.", "values": {"plasma_frequency_eV": 2.12, "rms_fermi_velocity_1e5_m_per_s": 2.24, "resistivity_times_mean_free_path_1e-16_ohm_m2": 26.2, "lowest_plasma_frequency_eV": 1.6, "highest_plasma_frequency_eV": 2.34, "resistivity_times_mean_free_path_along_best_axis_1e-16_ohm_m2": 21.8, "resistivity_times_mean_free_path_along_worst_axis_1e-16_ohm_m2": 44.0, "spin_polarisation_of_current_percent": 0}, "structure": {"cell": {"a": 6.282, "c": 6.188}, "sites": [["Ni", "4a", 0, 0, 0], ["Pt", "4a", 0, 0, 0.4868], ["O", "8b", 0, 0.1923, 0.7418], ["O", "8b", 0, 0.1968, 0.243]], "relaxed_in": "r²SCAN+U (U = 2.4 eV on Ni)", "starting_structure": "a calculated one from the Alexandria database"}, "ground_state": {"method": "r²SCAN+U", "program": "dft", "energy_above_hull_meV_per_atom": 36, "magnetic_order": "ferromagnetic"}, "notes_on_the_results": {"notes": ["The plasma frequency is 2.34 eV in the ab plane and 1.60 along c, with a root mean square of 2.12.", "The resistivity times λ is 21.8 × 10⁻¹⁶ Ω m² in the ab plane and 44.0 along c, with a harmonic mean of 26.2.", "The mean plasma frequency is 1.50 eV for the majority spin and 1.50 eV for the minority spin, which add in squares. In these sums the two spins have 0.18 and 0.17 states per eV and atom, with root-mean-square velocities of 2.20 and 2.28 × 10⁵ m/s. With one relaxation time, the current's spin polarisation is 0%.", "The remaining notes are on the crystal's structure and ground state.", "The crystal comes out as a metal with its U, which suits insulators: a U favours moments, and an order of charges or orbitals that would open a gap can be missed."]}, "run_times": {"this_property": ["r²SCAN+U single point with band energies, 3 runs (12 atoms, 768 k-points, spin-polarised): from 26 s (bands at 66 k-points) to 42 s (bands at 320 k-points) on 16 vCPUs, summing to 99 s.", "BoltzTraP2, band interpolation and Boltzmann transport, 2 runs (12 atoms, 11 bands): 5 s (66 irreducible k-points) and 5 s (163 irreducible k-points) on 4 vCPUs (Intel Xeon).", "Together these used 27 vCPU-minutes."]}}